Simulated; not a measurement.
{"formula": "YAg2Si2", "space_group": "I4/mmm", "property": "electron–phonon coupling and superconductivity", "method": {"name": "Harmonic phonons and their coupling to the electrons by linear response in r²SCAN, without spin–orbit coupling, and then the isotropic Eliashberg equations, with an assumed μ* of 0.13, the conventional value (arXiv:cond-mat/9604124), which we take at the phonons' root mean square energy", "program": "dft", "known_error": "In our tests on 39 superconductors it gave 0.3 to 5.5 times the measured transition temperature, and typically 1.3 times, on 20 its λ was typically 1.5 times the value inferred from experiment, and a few metals that hardly superconduct, or don't, got transitions of up to 12 K."}, "notes": ["The mesh of phonons stands for a supercell 12 Å wide. The electrons' smearing of 0.4 eV, with which the phonons were calculated, can hide a weak charge-density wave. For the sums over the Fermi surface, the phonons and their coupling were interpolated onto a much denser mesh.", "A transition temperature of zero means that none was found down to 0.1 K."], "caution": "Some of these results are doubtful; see the notes after them.", "structure": {"cell": {"a": 4.137, "c": 10.733}, "sites": [["Y", "2a", 0, 0, 0], ["Ag", "4d", 0, 0.5, 0.25], ["Si", "4e", 0, 0, 0.3937]], "relaxed_in": "r²SCAN", "starting_structure": "a calculated one from the Materials Cloud three-dimensional crystals database, as copied in the data set Massive Atomic Diversity"}, "values": {"electron_phonon_coupling_lambda": 0.2, "lambda_by_the_element_that_moves": {"Y": 0.05, "Ag": 0.08, "Si": 0.07}, "three_lowest_branches_share_of_lambda_percent": 17, "most_strongly_coupled_share_of_the_zone_that_gives_half_of_lambda_percent": 39, "superconducting_temperature_K": 0.0, "superconducting_temperature_at_other_mu_star_K": {"0.10": 0, "0.16": 0}, "superconducting_temperature_anisotropic_K": 0.0, "sommerfeld_coefficient_with_phonon_enhancement_mJ_per_K2_per_mol_of_formula_units": 2.7, "states_of_both_spins_at_fermi_level_per_eV_per_atom": 0.19, "plasma_energy_eV": 4.4, "root_mean_square_fermi_speed_1e6_m_per_s": 0.86, "coupling_weighted_logarithmic_mean_phonon_energy_meV": 18, "coupling_weighted_root_mean_square_phonon_energy_meV": 24, "lambda_times_mean_square_phonon_energy_meV2": 120, "phonon_energy_below_which_half_of_lambda_lies_meV": 16, "highest_phonon_energy_meV": 61}, "ground_state": {"method": "r²SCAN", "program": "dft", "energy_above_hull_meV_per_atom": 0, "magnetic_order": "none"}, "notes_on_the_results": {"notes": ["With an eighth of the points on the mesh for the Fermi surface, λ comes out 3% higher. The full mesh's density of states is within 3% of the converged one. The phonons' own mesh wasn't refined. At q = (0.5, 0, 0.5) in the reciprocal axes of the cell that is given, where a distortion would double the primitive cell, the phonons are merely interpolated, so an instability there could be missed."]}, "run_times": {"this_property": ["r²SCAN single point, 2 runs (5 atoms): 6 s (128 k-points) and 12 s (972 k-points) on 4 vCPUs (AMD EPYC).", "r²SCAN relaxation (5 atoms, 400 k-points, 5 steps): 12 s on 4 vCPUs (AMD EPYC).", "r²SCAN DFPT electron–phonon coupling with its ground state, Boltzmann resistivity and Eliashberg equations (5 atoms, 432 k-points, 16-point q-mesh, 8,192-point fine k- and q-mesh): 37 min on 16 vCPUs (AMD EPYC).", "Together these used 9.8 vCPU-hours."]}}